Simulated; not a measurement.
{"material": "amorphous Sc₂O₃", "defect": "H in place of O", "method": "These results are calculated by density functional theory, in the hybrid HSE06 unless a key names another functional. The film is modelled by 6 periodic cells, with no surface, which were chosen from 11 for a low energy and a wide gap. First the learned potential PET-MAD-S 1.6 quenched them from the melt at about 300 K/ps, with springs to keep hot anions from pairing. r²SCAN then aged each by keeping whichever of over 100 local disturbances lowered it, and r²SCAN+rVV10 relaxed it to zero stress. Plain r²SCAN then relaxed its atoms once more. Each site is a random O atom of a cell. The film only relaxes about the defect, and isn't melted or annealed with it, so an impurity that was there during growth may be bonded otherwise. Our plane-wave PAW DFT code relaxed each charge at fixed volume and spin, first in r²SCAN (500 eV) from distorted starts and from the neighbouring charges' structures, and then in HSE06 (450 eV) from the best of those, at Γ. Spin–orbit coupling and zero-point motion are left out. Charged cells have Kumagai and Oba's correction, and vertical levels that of Gake et al., both in our own code, with the film's dielectric constants from perturbation theory in r²SCAN, at Γ in one to three of its cells.", "known_error": "In our tests, mostly on vacancies, H and main-group guests in oxides and nitrides, a site's thermodynamic level in HSE06 moved by 0.05 eV in VASP at the same structures (root mean square), by 0.2 in a cell four times as large, and by 0.2 with 60% more starts, which moved a mean of six sites by 0.1. Most hardly moved, and a few by 1 eV or more. Those starts moved HSE06's vertical levels by 0.4 eV, and formation energies in both HSE06 and r²SCAN by 0.2, apart from two sites in Si₃N₄. Where we compared them, HSE06's gaps of such cells lay from about 1.5 eV under measured ones (SiO₂ and AlN) to about 1 over (Nb₂O₅), so whether a level near an edge is in a real film's gap isn't settled.", "check_against_measurements": "In HSE06, eleven vertical levels in amorphous oxides were 0.9 eV from measured absorption, photoemission and detrapping energies (root mean square), which misses our bar of 0.6, though an absorption also has the attraction that these leave out. The error in a change was 1.2 eV, against 2.1 for predicting none. HSE06's thermodynamic levels in two silicate glasses failed against redox potentials in melts: under 80% of pairs were in order, and changes were worse than predicting none. A melt compensates each charge and these cells don't, and the errors follow the defect's charge, by about 1 eV for each unit.", "definitions": "A level is the Fermi level at which two relaxed charges are equal in energy, whatever barrier lies between them. A vertical level keeps the atoms of its first charge, and has no attraction between electron and hole. Each method's edges are its own highest filled and lowest empty levels of the same cell with nothing added. They can be tail states, and they and the film's own traps can lie on the miscoordinated atoms that a fast quench leaves. U is the level at which a charge gains an electron less that at which it loses one. It is given only at sites where every carrier is on or beside the defect, so its mean needn't be the difference of the mean levels. A carrier counts as spread if under about half of it lies in a sphere of 15 atoms' volume. So small a cell can't hold a shallow, hydrogen-like state. A state with no unpaired electron is spin-restricted. Each method has its own state of each charge, which is the lowest that it found, except that one with a spread carrier has to be 0.7 eV lower to count, and one with a carrier trapped elsewhere 0.5 eV. Charges that weren't tried can be lower, as the film itself can trap further carriers. A bond is any contact within 0.45 Å of the covalent radii's sum that no third atom bridges at over 80°. Formation energies have the Fermi level at the method's own valence edge, and exchange atoms with H₂ molecules and O₂ molecules. They leave out what the glass itself gained, where undoing the defect shows a gain. An atom's spin or share is that in its Voronoi cell.", "charges_tried": ["+1", "0", "−1"], "site": "2 of 6", "place_angstrom": [1.56, 1.5, 5.84], "bonds_of_the_O_that_was_there_in_r2scan": "Sc at 2.02, Sc at 2.06, Sc at 2.06, Sc at 2.34 Å", "the_host_cells_atoms_by_number_of_bonds_in_r2scan": {"O": {"3": 11, "4": 45, "5": 7}, "Sc": {"5": 8, "6": 30, "7": 4}}, "structure_before_relaxing_made_from_the_r2scan_host": {"lattice_angstrom": [[10.679, -0.24, -0.028], [-0.235, 10.701, 0.098], [-0.025, 0.101, 10.913]], "positions_angstrom": {"O1": [5.92, 8.95, 7.25], "O2": [6.5, 0.96, 1.56], "O3": [4.73, 3.15, 10.09], "O4": [3.81, 9.25, 5.46], "O5": [9.81, 4.94, 9.51], "O6": [1.84, 2.61, 9.66], "O7": [7.62, 6.35, 4.8], "O8": [2.94, 4.02, 7.15], "O9": [4.9, 6.62, 2.49], "O10": [10.43, 7.69, 9.77], "O11": [0.27, 3.4, 7.5], "O12": [9.78, 7.19, 1.46], "O13": [8.66, 9.43, 6.65], "O14": [5.4, 3.87, 2.18], "O15": [4.37, 1.11, 4.86], "O16": [0.79, 4.89, 5.34], "O17": [3.0, 8.47, 8.51], "O18": [10.64, 4.6, 1.45], "O19": [6.37, 9.04, 4.39], "O20": [2.04, 5.55, 9.33], "O21": [6.69, 1.15, 6.98], "O22": [7.28, 8.79, 1.49], "O23": [6.85, 0.42, 9.81], "O24": [7.48, 5.99, 2.14], "O25": [5.34, 8.42, 10.46], "O26": [2.29, 5.14, 2.94], "O27": [6.1, 3.7, 5.0], "O28": [8.24, 4.05, 6.85], "O29": [1.29, 0.36, 8.32], "O30": [7.5, 6.68, 7.44], "O31": [1.8, 9.59, 10.68], "O32": [0.9, 9.57, 5.97], "O33": [9.41, 0.89, 8.47], "O34": [2.54, 3.85, 0.85], "O35": [9.06, 3.63, 4.31], "O36": [9.48, 1.37, 5.72], "O37": [9.7, -0.19, 11.23], "O38": [3.92, 1.31, 7.78], "O39": [8.08, 3.59, 1.12], "O40": [8.03, 8.69, 9.21], "O41": [1.45, 1.08, 0.92], "O42": [2.27, 7.43, 3.95], "O43": [7.36, 2.96, 9.67], "O44": [1.53, 10.26, 3.21], "O45": [9.19, 9.48, 3.32], "O46": [4.82, 6.32, 5.17], "O47": [4.97, 6.29, 7.97], "O48": [2.33, 6.69, 6.5], "O49": [10.19, 6.74, 4.07], "O50": [10.32, 6.41, 6.93], "O51": [7.57, 6.5, 10.36], "O52": [10.01, 2.49, 10.49], "O53": [8.98, 1.26, 2.2], "O54": [6.88, 1.05, 4.25], "O55": [2.14, 6.92, 0.93], "O56": [3.67, 1.61, 2.14], "O57": [4.33, 9.41, 2.17], "O58": [0.57, 2.4, 3.29], "O59": [5.45, 3.69, 7.64], "O60": [4.99, 5.65, 10.79], "O61": [4.11, 0.42, 10.58], "O62": [3.42, 3.53, 4.47], "Sc63": [9.56, 3.13, 2.46], "Sc64": [4.39, 2.8, 6.05], "Sc65": [9.19, 6.71, 8.6], "Sc66": [9.34, 5.32, 5.41], "Sc67": [2.61, 10.26, 1.5], "Sc68": [2.02, 2.23, 7.72], "Sc69": [4.03, 4.77, 8.87], "Sc70": [5.4, 2.01, 3.08], "Sc71": [3.97, 7.75, 6.91], "Sc72": [6.36, 5.16, 6.64], "Sc73": [5.76, 1.93, 8.77], "Sc74": [3.26, 2.12, 0.15], "Sc75": [9.01, 8.55, 0.05], "Sc76": [5.55, 10.08, 0.5], "Sc77": [1.72, 7.7, 9.99], "Sc78": [8.94, 5.42, 0.62], "Sc79": [-0.39, 10.89, 6.84], "Sc80": [1.17, 5.24, 7.44], "Sc81": [2.37, 3.09, 2.8], "Sc82": [7.77, 2.39, 5.55], "Sc83": [7.61, 10.4, 8.22], "Sc84": [6.18, 7.11, 0.94], "Sc85": [0.82, 4.22, 10.56], "Sc86": [7.37, 8.13, 5.98], "Sc87": [0.87, 7.71, 5.48], "Sc88": [8.61, 7.55, 3.05], "Sc89": [3.53, 5.56, 1.33], "Sc90": [5.51, 10.53, 5.68], "Sc91": [6.29, 7.58, 8.94], "Sc92": [2.85, 10.33, 9.07], "Sc93": [9.14, 3.12, 8.57], "Sc94": [0.04, 0.42, 2.34], "Sc95": [6.23, 3.95, 0.29], "Sc96": [0.89, 6.57, 2.48], "Sc97": [4.29, 8.16, 3.73], "Sc98": [7.44, 10.43, 3.02], "Sc99": [6.1, 5.31, 3.58], "Sc100": [2.54, -0.04, 4.89], "Sc101": [2.83, 5.45, 4.86], "Sc102": [0.22, 2.91, 5.29], "Sc103": [8.21, 1.5, 0.21], "Sc104": [0.36, 1.0, 10.06], "H105": [1.56, 1.5, 5.84]}}, "gap_in_hse06_ev": 5.66, "gap_in_r2scan_ev": 4.41, "levels": [{"charges": "+1/0", "above_valence_edge_in_hse06_ev": 4.96, "below_conduction_edge_in_hse06_ev": 0.7, "above_valence_edge_in_r2scan_ev": 4.09, "notes_on_hse06": ["Here the spin changes on the atoms beside the H, and hardly on the H itself."]}, {"charges": "0/−1", "above_valence_edge_in_hse06_ev": 4.89, "below_conduction_edge_in_hse06_ev": 0.77, "above_valence_edge_in_r2scan_ev": 4.09, "notes_on_hse06": ["Here the spin changes on the atoms beside the H, and hardly on the H itself."]}, {"charges": "+1/−1", "above_valence_edge_in_hse06_ev": 4.93, "below_conduction_edge_in_hse06_ev": 0.74, "above_valence_edge_in_r2scan_ev": 4.09}], "vertical_levels": [{"from_charge": "0", "to_charge": "+1", "above_valence_edge_in_hse06_ev": 3.69, "below_conduction_edge_in_hse06_ev": 1.98}, {"from_charge": "0", "to_charge": "−1", "above_valence_edge_in_hse06_ev": 5.74, "below_conduction_edge_in_hse06_ev": -0.08, "notes_on_hse06": ["Here it lies within the conduction band."]}, {"from_charge": "−1", "to_charge": "0", "above_valence_edge_in_hse06_ev": 3.96, "below_conduction_edge_in_hse06_ev": 1.71}], "u_by_charge_in_hse06_ev": {"0": -0.07}, "states_in_hse06": [{"charge": "+1", "unpaired_electrons": 0, "lowest_of_the_charges_tried_at_fermi_levels": "below 4.93 eV", "formation_energy_in_hse06_ev": 1.25, "formation_energy_in_r2scan_ev": 2.18, "correction_included_in_hse06_ev": 0.04, "bonds_of_the_added_H": "Sc at 2.08, Sc at 2.12, Sc at 2.17 Å", "unpaired_electrons_tried_in_either_method": [0], "starts": {"HSE06": 2, "r²SCAN": 8}, "largest_force_ev_per_angstrom": 0.012}, {"charge": "0", "unpaired_electrons": 1, "carriers": "on or beside the defect", "formation_energy_in_hse06_ev": 6.22, "formation_energy_in_r2scan_ev": 6.27, "bonds_of_the_added_H": "Sc at 2.06, Sc at 2.14, Sc at 2.14, Sc at 2.43 Å", "atoms_with_most_spin": [{"atom": "Sc79", "spin": 0.2, "from_the_added_atom_angstrom": 3.1, "bonds": "O at 2.02, O at 2.04, O at 2.06, O at 2.15, O at 2.21 Å"}, {"atom": "Sc68", "spin": 0.19, "from_the_added_atom_angstrom": 2.1, "bonds": "O at 2.00, H at 2.06, O at 2.07, O at 2.10, O at 2.13, O at 2.14 Å"}, {"atom": "Sc102", "spin": 0.18, "from_the_added_atom_angstrom": 2.1, "bonds": "O at 1.98, O at 2.07, O at 2.08, H at 2.14, O at 2.24, O at 2.26 Å"}, {"atom": "H105", "spin": 0.14}], "unpaired_electrons_tried_in_either_method": [1], "starts": {"HSE06": 2, "r²SCAN": 10}, "largest_force_ev_per_angstrom": 0.009, "relaxed_positions_of_atoms_that_moved_over_0.15_angstrom": {"O62": [3.55, 3.67, 4.4], "H105": [2.1, 1.9, 5.68]}}, {"charge": "−1", "unpaired_electrons": 0, "carriers": "on or beside the defect", "lowest_of_the_charges_tried_at_fermi_levels": "above 4.93 eV", "formation_energy_in_hse06_ev": 11.11, "formation_energy_in_r2scan_ev": 10.36, "correction_included_in_hse06_ev": 0.13, "bonds_of_the_added_H": "Sc at 2.04, Sc at 2.14, Sc at 2.16, Sc at 2.19 Å", "other_minima": [{"uncorrected_energy_over_this_in_hse06_ev": 0.35, "unpaired_electrons": 2, "carriers": "some trapped elsewhere in the film"}], "unpaired_electrons_tried_in_either_method": [0, 2], "starts": {"HSE06": 4, "r²SCAN": 14}, "largest_force_ev_per_angstrom": 0.008, "relaxed_positions_of_atoms_that_moved_over_0.15_angstrom": {"O46": [4.8, 6.47, 5.16], "O62": [3.68, 3.74, 4.32], "Sc100": [2.49, 0.1, 4.96], "H105": [2.31, 2.18, 5.64]}}]}